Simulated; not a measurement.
{"what": "Modifying a surface, as before an etch: OH replaced by Br, on amorphous HfO₂ with 6.7 OH per nm²", "coverage": "4 exchanges in the cell, which is 3.3 per nm²", "series": "The coverage changes, through 1, 2, 4, 6 and 8 in the cell.", "method": "Plane-wave PAW DFT in our DFT code, with a smooth cutoff centred on 570 eV, a Γ-centred 2×2 mesh, a dipole correction, and Gaussian smearing of 0.02 eV, extrapolated to zero. Slabs and gases were relaxed in r²SCAN+rVV10. RPBE, rev-vdW-DF2 and HSE06 are single points on the r²SCAN+rVV10 structures and lattice, and of those only rev-vdW-DF2 has dispersion. The cell keeps the untreated lattice, so a modified layer can be strained. Energies have no zero-point, thermal or spin–orbit terms, and none is a barrier. Each slab's energy had a search for lower electronic states, spin-polarised ones included (a lighter one in HSE06). Each gas is the lowest of a few shapes, in each functional's own lowest spin, which needn't be the measured ground state.", "starting_surface": "Hf₂₈H₁₄O₆₃, over 119.5 Å². The slab was cut from a glass that the learned potential PET-MAD-S 1.6 quenched from the melt, and that r²SCAN+rVV10 relaxed to zero stress. Its lower part is held, and carries three split water molecules. That potential placed the water, and annealed the slab, and r²SCAN+rVV10 then chose among several forms. This is one patch of 1.2 nm² of one glass, whose sites differ from each other and from other patches'.", "search": "Basin hopping with short anneals, on the learned potentials PET-MAD-XS and PET-MAD-S (1.6), which have no spin, tried 5,157 structures, with the added atoms on the surface, in its bonds and beneath it. From the lowest, 200 more were tried on another learned potential. The lowest structures with other added elements were also tried here, first on a learned potential. The surface's own atoms could move, but none was added or lost beyond the exchange, which fixes only the net composition. A structure didn't count if a molecule had come off (but for a hydride that hydrogen bonds hold), if two like added atoms had bonded, if one lay among the held atoms, or if it stood over 6 Å above the starting top. DFT calculated 18 of them and relaxed 14, with PET-MAD-S choosing the optimiser's steps. The lowest in this cell needn't be the real surface's form, nor one that it can reach.", "known_errors": "This surface's values haven't been checked against measurements. On elemental metals, r²SCAN+rVV10 overbound 14 measured adatoms by a mean 12% of their bonds (0.41 eV), and RPBE erred by 5%. Against nine measured enthalpies of reactions among main-group gases, the bare electronic energies were off by a mean 2% (0.16 eV) in r²SCAN+rVV10, 8% in RPBE, 5% in rev-vdW-DF2 and 2% in HSE06. Against four of tungsten's fluorides, which also lack spin–orbit coupling, r²SCAN+rVV10 overbound by a mean 7% (0.9 eV). Removal energies haven't been checked against measurements, and aren't etch rates. They can jump by several eV between coverages, with how well the hole heals. Of about 1,600 whose remaining atoms another calculation also reached, a fifth were over 10% lower with the rest in its lowest known form. RPBE's removal energies can be far below the others'. In one test each on Si, TiN and HfO₂, relaxing the slabs in RPBE at its own volume raised them by 1, 5 and 19% (up to 0.65 eV), which closed under a fifth of that difference. A second search, twice as hard and from another seed, ended over 0.05 eV a cell above or below the first in 3 of 78 plain overlayers, and in 33 of 76 rebuilt layers. Those 33 differed by a median 3% of the mean reaction energy (0.04 eV), and four by over 10%. On the same structures and one k-point, VASP differed from our DFT code by a mean 0.7% in both 173 reaction energies (0.01 eV) and 100 removal energies (0.03 eV). Lower structures can still have been missed. A rebuilt layer's shift of levels depends on the structure that its search ended in, which all the methods share. In 76 such layers a second search moved it by a mean 22% (0.24 eV) in r²SCAN+rVV10, and by up to 2 eV, with a change of sign. It moved 78 plain overlayers' shifts by a mean 4%, and seven of those by 0.05 to 0.5 eV.", "lowest_structure_in_r²SCAN+rVV10": "Back bonds broken in the cell, besides those of the atoms that were exchanged: 1. Added atoms that lie beneath a neighbour: 0. New bonds among the surface's own atoms: 2 Hf–O.", "reaction_energies_eV (negative is downhill)": [{"reaction": "OH(surface) + HBr(g) → Br(surface) + H₂O(g)", "mean_from_the_starting_surface": {"r²SCAN+rVV10": -0.47, "RPBE": -0.36, "rev-vdW-DF2": -0.41, "HSE06": -0.43}, "methods_on_its_sign": "they agree", "mean_from_2_to_4_in_the_cell": {"r²SCAN+rVV10": -0.33, "RPBE": -0.16, "rev-vdW-DF2": -0.28, "HSE06": -0.27}}, {"reaction": "OH(surface) + 1/2 Br₂(g) → Br(surface) + 1/2 O₂(g) + 1/2 H₂(g)", "mean_from_the_starting_surface": {"r²SCAN+rVV10": 1.49, "RPBE": 1.53, "rev-vdW-DF2": 1.57, "HSE06": 1.65}, "methods_on_its_sign": "they agree"}], "the_modified_layer": {"about": "All in r²SCAN+rVV10, as means over each group. For the surface's own atoms, two numbers are the values before and after the modification. Bonds are judged by distance. A back bond joins two of the starting surface's atoms, other than H and terminal groups, and counts as broken once it's 25% longer or another atom has gone into it. ICOHP (more negative for a stronger covalent bond, and not a bond energy) and the bond order ICOBI come from our DFT code's own, still provisional projection, and compare only between bonds of the same elements. Bader's charges are left out where their basins are in doubt. Löwdin's depend on the projection, and show only trends.", "added_atoms": [{"atoms": "2 Br, bonded to 1 Hf", "height_over_those_Å": 2.22, "Bader_charge_e": -0.69, "Löwdin_charge_e": -0.43, "Br–Hf": {"length_Å": 2.712, "range_Å": [2.57, 2.85], "ICOHP_eV": -3.57, "ICOBI": 0.64}}, {"atoms": "2 Br, bonded to 2 Hf", "height_over_those_Å": 2.0, "Bader_charge_e": -0.67, "Löwdin_charge_e": -0.32, "Br–Hf": {"length_Å": 2.831, "range_Å": [2.6, 3.07], "ICOHP_eV": -2.77, "ICOBI": 0.46}}], "lowest_and_highest_added_atom_over_the_starting_top_Å": [-1.96, 0.51], "mean_distance_to_the_nearest_like_added_atom_Å": {"Br": 4.28}, "the_surface's_atoms": [{"atoms": "4 Hf, bonded to 1 Br of the added atoms", "rise_Å": 0.01, "Bader_charge_e": [2.71, 2.66], "change_of_Löwdin_charge_e": -0.09, "back_bonds_an_atom": {"before": 6.5, "kept": 5.8, "broken": 0.2, "lost_in_the_exchange": 0.5}, "kept_back_bonds": {"to": "O", "length_Å": [2.148, 2.162], "ICOHP_eV": [-4.4, -4.42], "ICOBI": [0.542, 0.548]}}, {"atoms": "1 Hf, bonded to 2 Br of the added atoms", "rise_Å": -0.11, "Bader_charge_e": [2.74, 2.65], "change_of_Löwdin_charge_e": -0.12, "back_bonds_an_atom": {"before": 6.0, "kept": 4.0, "lost_in_the_exchange": 2.0, "new": {"O": 1.0}}, "kept_back_bonds": {"to": "O", "length_Å": [2.033, 2.042], "ICOHP_eV": [-5.79, -5.58], "ICOBI": [0.704, 0.698]}}], "broken_back_bonds_in_the_cell": 1}, "levels_eV": {"about": "The edges are the highest filled and lowest empty levels on the mesh, from the vacuum over the top face. The whole slab's are often states of its untreated back. They are a thin slab's, which may be surface states, and aren't the bulk's ionisation energy or electron affinity.", "edges": {"r²SCAN+rVV10": {"before": {"whole_slab": [-5.67, -1.39]}, "after": {"whole_slab": [-6.96, -3.02]}}, "HSE06": {"before": {"whole_slab": [-6.37, -1.06]}, "after": {"whole_slab": [-7.45, -2.6]}}}, "rise_of_the_vacuum_level_over_the_held_atoms'_potential": {"r²SCAN+rVV10": 1.56, "RPBE": 1.53, "rev-vdW-DF2": 1.48, "HSE06": 1.56}}, "other_structures": {"others_that_r²SCAN+rVV10_relaxed_to_within_0.01_to_0.2_eV_a_cell": 2, "some_with_other_sites_or_bonds (which needn't be the next lowest)": [{"r²SCAN+rVV10_energy_above_this_one_eV_a_cell": 0.0, "added_atoms": "3 Br bonded to 2 Hf; 1 Br bonded to 1 Hf. Broken bonds of the surface's own: 2. New ones: 2."}, {"r²SCAN+rVV10_energy_above_this_one_eV_a_cell": 0.35, "added_atoms": "2 Br bonded to 1 Hf; 2 Br bonded to 2 Hf. Broken bonds of the surface's own: 0."}]}, "structure": {"about": "Relaxed in r²SCAN+rVV10, in Cartesian Å, and without its 66 deepest atoms.", "cell": [[11.045, 0.0, 0.0], [-0.301, 10.819, 0.0], [0.0, 0.0, 32.0]], "added": ["Br 4.19 5.19 15.50", "Br 6.80 0.07 13.51", "Br 2.94 10.69 13.37", "Br 10.88 2.53 13.03"], "others": ["H 2.88 7.24 14.03", "H 2.71 3.00 13.78", "O 3.01 6.85 13.16", "O 5.64 3.45 12.95", "Hf 4.46 5.19 12.95", "O 3.14 3.20 12.94", "H 6.60 3.52 12.91", "H 0.89 8.91 12.87", "O 6.08 6.20 12.54", "Hf 4.76 1.77 11.97", "O 0.92 8.60 11.96", "O 0.95 5.06 11.73", "O 9.48 6.80 11.63", "Hf 2.06 6.74 11.34", "O 9.58 10.46 11.30", "Hf 7.46 6.55 11.22", "O 3.49 5.35 11.19", "Hf 7.91 0.22 11.16", "Hf 1.86 3.24 11.15", "O 6.51 1.88 11.01", "O 1.68 1.17 10.92", "O 7.88 8.65 10.87", "O 8.30 4.69 10.81", "Hf 10.05 8.54 10.68", "Hf 2.31 10.15 10.64", "Hf 10.31 5.11 10.63", "O 4.47 0.20 10.63", "O 3.83 2.81 10.61", "O 8.84 1.75 10.24", "O 2.99 8.16 10.23", "O -0.03 3.14 10.08"]}, "run_times": ["r²SCAN+rVV10 relaxation of the starting surface in our DFT code, with other functionals' single points (105 atoms): 673 s on 16 vCPUs (AMD EPYC).", "r²SCAN+rVV10 relaxations of a gas in our DFT code, with other functionals' single points, 5 runs (2 to 3 atoms): 29 to 800 s each on 8 vCPUs (AMD EPYC).", "relaxations with the treatment undone, on the learned potential PET-MAD-S (1.6): 404 s on 16 vCPUs (AMD EPYC).", "HSE06 single points in our DFT code, from r²SCAN+rVV10's states, 2 runs (101 to 105 atoms): 54 to 58 s each on one H200.", "basin hopping on the learned potentials PET-MAD-XS and PET-MAD-S (1.6), 2 runs (101 atoms): 1,206 to 1,756 s each on 16 vCPUs (AMD EPYC).", "random changes to structures, with no calculation: 7 s on 4 vCPUs (AMD EPYC).", "relaxations with a learned potential, and not DFT, 2 runs (101 atoms): 2 to 27 s each on one shared H100.", "r²SCAN+rVV10 relaxations of a coverage's candidates in our DFT code, with other functionals' single points (101 atoms): 4,713 s on 16 vCPUs (Intel Xeon).", "a look for atoms to remove, on the learned potential PET-MAD-S (1.6): 2 s on 16 vCPUs (Intel Xeon)."]}